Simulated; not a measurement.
{"formula": "Sr2Ni5B4", "space_group": "C2/m", "property": "relaxed structure and formation energy", "method": {"name": "r²SCAN", "program": "dft", "known_error": "On alloys and other crystals with few anions or none in our tests, it missed measured formation enthalpies by 0.05 eV per atom and volumes by 1.5% on average. Its competing phases and elements may have used any of our builds. Put on one zero, their energies agreed within 0.13 meV per atom in nine of ten, but about one magnetic run in fifty ended in another state."}, "notes": ["A learned potential took the relaxation's first steps, and DFT finished it. No distortion of lower symmetry was looked for, except any that an order of spins or orbitals brings, so the crystal may be unstable against one.", "The hull is built from a list of measured and predicted phases of these elements, in the same method. Most of those were relaxed by a learned potential and then loosely by DFT, which in a few left the potential's cell as it was.", "In our tests the cohesive energies of 22 transition metals missed by 0.4 eV per atom on average, and a compound carries its elements' errors in proportion.", "The states at the Fermi level are averaged over about 0.1 eV.", "A label such as Ni1 counts that element's sites, in the structure's order.", "Our list of phases has no other structure of this formula, so none was compared."], "values": {"formation_energy_eV_per_atom": -0.284, "energy_above_hull_meV_per_atom": 84, "cohesive_energy_eV_per_atom": 4.98, "band_gap_eV": 0.0, "states_at_fermi_level_per_eV_per_atom": 0.38, "unenhanced_sommerfeld_coefficient_mJ_per_K2_per_mol_of_atoms": 0.91, "density_g_per_cm3": 6.09, "volume_Å3_per_atom": 12.69, "magnetic_order": "none", "dimensions_of_bonding": 3, "is_polar": false, "nearest_neighbours_Å": {"B–B": 1.68, "Ni–B": 2.01, "Sr–B": 2.9}, "neighbours": {"Sr": "5 B (2 at 2.90, 1 at 2.91 and 2 at 3.01 Å), 11 Ni at 3.00 to 3.34 Å and 3 Sr (2 at 3.35 and 1 at 3.58 Å) [1 more B at 3.38 Å]", "Ni1": "2 B at 2.05 Å (180° apart), 4 Ni at 2.59 Å and 6 Sr (4 at 3.11 and 2 at 3.34 Å)", "Ni2": "4 B at 2.01 to 2.21 Å, 5 Ni at 2.49 to 2.84 Å and 4 Sr at 3.00 to 3.30 Å", "B1": "1 B at 1.68 Å, 5 Ni (2 at 2.01, 1 at 2.05 and 2 at 2.21 Å) and 2 Sr at 2.90 Å", "B2": "2 B at 1.68 Å (127° apart), 4 Ni (2 at 2.07 and 2 at 2.12 Å) and 3 Sr (1 at 2.91 and 2 at 3.01 Å)"}, "lowest_mixture_of_other_formulas": [{"formula": "SrNi2B2", "space_group": "Cmcm", "share_of_atoms": 0.682, "formation_energy_eV_per_atom": -0.393, "structure_is_by_analogy": true}, {"formula": "SrNi12B6", "space_group": "R-3m", "share_of_atoms": 0.288, "formation_energy_eV_per_atom": -0.351, "structure_is_from": "the Materials Project"}, {"formula": "Sr", "share_of_atoms": 0.03}], "energy_above_that_mixture_meV_per_atom": 84}, "structure": {"cell": {"a": 9.792, "b": 5.078, "c": 6.858, "beta": 125.03}, "sites": [["Sr", "4i", 0.2807, 0, 0.8705], ["Ni", "2a", 0, 0, 0], ["Ni", "8j", 0.0821, 0.2453, 0.3842], ["B", "4i", 0.2199, 0, 0.333], ["B", "4i", 0.4048, 0, 0.3704]], "relaxed_in": "r²SCAN", "before_relaxation": {"source": "a calculated one from the Alexandria database", "space_group": "C2/m", "cell": {"a": 9.865, "b": 5.126, "c": 6.918, "beta": 125.25}, "sites": [["Sr", "4i", 0.2802, 0, 0.8697], ["Ni", "2a", 0, 0, 0], ["Ni", "8j", 0.0818, 0.2455, 0.383], ["B", "4i", 0.2205, 0, 0.3334], ["B", "4i", 0.4046, 0, 0.3715]]}}, "notes_on_the_results": {"notes": ["The formation energy is relative to fcc Sr (ferromagnetic in r²SCAN, unlike the real metal; the moments lower that metal by about 8 meV per Sr atom), ferromagnetic fcc Ni and α-rhombohedral B.", "The relaxed crystal is itself among the listed phases, one from Alexandria.", "No lower state came from starting with parallel or opposed spins."]}, "run_times": {"relaxation_and_ground_state": ["The learned potential PET-OMat, first guess at the structure, which DFT may not use (11 atoms): 11 s on 4 vCPUs (AMD EPYC).", "r²SCAN single point, 3 runs (11 atoms): from 12 s (240 k-points, light settings) to 17 s (72 k-points, spin-polarised) on 4 vCPUs (AMD EPYC), summing to 42 s.", "r²SCAN single point, 9 runs: from 7 s (11 atoms, 240 k-points, spin-polarised, light settings) to 12 s (22 atoms, 120 k-points, spin-polarised, light settings) on 16 vCPUs (AMD EPYC), summing to 87 s.", "r²SCAN relaxation (11 atoms, 288 k-points, 6 steps): 14 s on 16 vCPUs (AMD EPYC).", "r²SCAN single point with band energies (11 atoms, 320 k-points, bands at 429 k-points): 14 s on 16 vCPUs (AMD EPYC).", "Together these used 34 vCPU-minutes."]}}